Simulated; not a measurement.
{"formula": "Na2BaCeF8", "space_group": "I-4m2", "property": "orbital make-up of the electronic states", "method": {"name": "r²SCAN, with Löwdin's projections of the states", "program": "our DFT code", "known_error": "In our tests on 61 crystals, our DFT code and VASP agreed within 0.05 eV on a centre and 1 point on a share nine times in ten, but another choice of orbitals often changes a share by 10 to 60% of itself, and typically moves a centre by 0.1 eV, or by 0.3 for an early metal's d and 0.7 for a metal's p."}, "notes": ["Our DFT code projects the states on free atoms' orbitals, made orthogonal by Löwdin's method, and our own script averages over energy, so counts and shares are approximate.", "A shell's centre is the mean energy of the middle 80% of its filled states, over all its element's atoms, and its marks are the means around their 10% and 90% points. Its count includes its share of the bonds, so a formally empty shell has one too.", "What a shell has below the lowest energy that is counted, as in the 2s bands of N, O and F, is left out, so its count can be short.", "Energies are from the valence-band top, and states are counted down to −12 eV, or −17 for Ba 5p. A shell may have gaps between its marks, so its centre is a mean and needn't be a level. Weight in a distant band can pull a mark far out, and the centre too.", "The shares of the highest filled and the lowest empty state are means over any states that are degenerate with them. Those within 0.3 eV can differ, since a flatter band nearby can outweigh that state.", "The rest of the states lies in shells that aren't named, such as most elements' outer s, or in no orbital, as between the atoms. Most metals' empty p shells aren't projected on, so their neighbours' counts and shares take in part of that weight.", "The empty d shell of Ba is projected on for the shares, and not for the counts.", "The d shells of Ba and Ce are wide enough to take in part of the neighbours' states, so their weight in the filled states can be too high.", "These states are calculated without spin–orbit coupling, which would split Ba 5p and Ce 4f.", "The remaining notes are on the crystal's structure and ground state.", "The gap of a halide in r²SCAN is typically 25 to 35% too narrow, by our tests."], "structure": {"cell": {"a": 5.651, "c": 11.584}, "sites": [["Na", "2a", 0, 0, 0], ["Na", "2c", 0, 0.5, 0.25], ["Ba", "2b", 0, 0, 0.5], ["Ce", "2d", 0, 0.5, 0.75], ["F", "16j", 0.227, 0.2594, 0.8631]], "relaxed_in": "r²SCAN", "starting_structure": "a calculated one from the Alexandria database"}, "values": {"filled_shells": {"Ba 5p": {"electrons_per_atom": 5.9, "centre_eV": -8.0, "lower_mark_eV": -8.0, "upper_mark_eV": -5.6}, "Ce 5d": {"electrons_per_atom": 1.1, "centre_eV": -2.18, "lower_mark_eV": -2.4, "upper_mark_eV": -1.7}, "Ce 4f": {"electrons_per_atom": 0.8, "centre_eV": -1.07, "lower_mark_eV": -1.7, "upper_mark_eV": -0.5}, "F 2p": {"electrons_per_atom": 5.6, "centre_eV": -1.13, "lower_mark_eV": -2.2, "upper_mark_eV": -0.3}}, "shares_within_0.3_eV_of_the_valence_band_top_percent": {"F 2p": 97, "the rest": 2}, "shares_within_0.3_eV_of_the_conduction_band_bottom_percent": {"Ce 4f": 95, "F 2p": 4, "the rest": 1}, "shares_of_the_highest_filled_state_percent": {"F 2p": 100}, "shares_of_the_lowest_empty_state_percent": {"Ce 4f": 95, "F 2p": 4, "the rest": 1}}, "ground_state": {"method": "r²SCAN", "program": "our DFT code", "energy_above_hull_meV_per_atom": 28, "magnetic_order": "none"}, "notes_on_the_results": {"notes": ["The highest energy at which Ba 5p holds most of the states is −7.93 eV, and the next band begins 5.35 eV above that."]}, "run_times": {"this_property": ["Our DFT code, r²SCAN single point with density of states, 2 runs (12 atoms, 5×5×5 k-mesh, 11×11×11 k-mesh for the density of states): 22 to 26 s each on 16 vCPUs (Intel Xeon).", "Of these, the runs added for the analysis of the shells (methods run: r²SCAN) used 6.9 vCPU-minutes.", "Of these, the runs added for the analysis of the band edges (methods run: r²SCAN) used 5.9 vCPU-minutes.", "A calculation may also rest on runs that weren't added for it."]}}